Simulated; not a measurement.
{"formula": "PbZnF6", "space_group": "R-3", "property": "electric field gradients and quadrupole couplings", "method": {"name": "r²SCAN", "program": "dft", "known_error": "In our tests on 74 crystals, 83 quadrupole couplings of various elements lay typically 10% from the measured ones, and within 25% four times in five, though small ones can be far off."}, "notes": ["The gradients are for atoms at rest. Vzz is the tensor's principal value of largest size. A coupling is the size of eQVzz/h, for the isotope's tabulated quadrupole moment Q (Stone, IAEA, INDC(NDS)-0833, 2021).", "Spin–orbit coupling is left out, which can move the gradients at and beside Pb. In our tests it moved some heavy elements' by next to nothing, and Bi's in Bi₂Se₃ by over half.", "We haven't compared a gradient at Pb with measurement, so the known error doesn't cover it.", "The remaining notes are on the crystal's structure and ground state.", "The gap of a halide in r²SCAN is typically 25 to 35% too narrow, by our tests."], "structure": {"cell": {"a": 5.173, "c": 14.321}, "sites": [["Pb", "3a", 0, 0, 0], ["Zn", "3b", 0, 0, 0.5], ["F", "18f", 0.0073, 0.3621, 0.2488]], "relaxed_in": "r²SCAN", "starting_structure": "a measured one from the Crystallography Open Database"}, "values": {"sites": {"Pb": {"Vzz_1e21_V_per_m2": -2.35, "asymmetry": 0.0}, "Zn": {"Vzz_1e21_V_per_m2": -0.76, "asymmetry": 0.0, "Vzz_axis": "along c", "isotope": "67Zn", "quadrupole_coupling_size_MHz": 2.26, "highest_NQR_line_MHz": 0.677}, "F": {"Vzz_1e21_V_per_m2": 15.5, "asymmetry": 0.24}}}, "ground_state": {"method": "r²SCAN", "program": "dft", "energy_above_hull_meV_per_atom": 0, "magnetic_order": "none"}, "run_times": {"this_property": ["r²SCAN single point with electric field gradients (8 atoms, 7×7×7 k-mesh): 8 s on 4 vCPUs (AMD EPYC)."]}}